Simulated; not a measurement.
{"formula": "Rb2AuBr7", "space_group": "I4/mmm", "property": "relaxed structure and formation energy", "method": {"name": "r²SCAN+rVV10", "program": "dft"}, "notes": ["A learned potential took the relaxation's first steps, and DFT finished it. No distortion of lower symmetry was looked for, except any that an order of spins or orbitals brings, so the crystal may be unstable against one.", "The values with spin–orbit coupling rest on a further run, with no atom moved. All the others leave it out.", "The hull is built from a list of measured and predicted phases of these elements, in the same method. Most of those were relaxed by a learned potential and then loosely by DFT, which in a few left the potential's cell as it was.", "In our tests the cohesive energies of 22 transition metals missed by 0.4 eV per atom on average, and a compound carries its elements' errors in proportion.", "A label such as Br1 counts that element's sites, in the structure's order.", "The formation energy is relative to bcc Rb, fcc Au and solid Br₂.", "Our list of phases has no other structure of this formula, so none was compared.", "In our tests on compounds of Rh, Ir, Pd, Pt or Au with oxygen or a halogen, the gap in r²SCAN+rVV10 was typically 30 to 50% narrower than HSE06's, which may itself be too wide."], "values": {"formation_energy_eV_per_atom": -0.902, "energy_above_hull_meV_per_atom": 38, "cohesive_energy_eV_per_atom": 2.49, "band_gap_eV": 1.3, "gap_is_direct": false, "least_direct_gap_eV": 1.36, "density_g_per_cm3": 4.4, "volume_Å3_per_atom": 35.03, "magnetic_order": "none", "formation_energy_with_spin_orbit_eV_per_atom": -0.903, "band_gap_with_spin_orbit_eV": 1.26, "least_direct_gap_with_spin_orbit_eV": 1.31, "dimensions_of_bonding": 3, "is_polar": false, "nearest_neighbours_Å": {"Au–Br": 2.46, "Br–Br": 2.55, "Rb–Br": 3.97}, "neighbours": {"Rb": "12 Br at 3.97 Å [RbBr₁₂ cuboctahedron]", "Au": "6 Br (4 at 2.46 and 2 at 3.03 Å) [AuBr₄ square]", "Br1": "2 Br at 2.55 Å (180° apart)", "Br2": "1 Br at 2.55 Å, 1 Au at 3.03 Å (Br–Br–Au 180°) and 4 Rb at 3.97 Å", "Br3": "1 Au at 2.46 Å and 4 Rb at 3.97 Å"}, "lowest_mixture_of_other_formulas": [{"formula": "Rb3Au2Br11", "space_group": "P2_1/c", "share_of_atoms": 0.8, "formation_energy_eV_per_atom": -0.91, "structure_is_by_analogy": true}, {"formula": "RbBr3", "space_group": "Pnma", "share_of_atoms": 0.2, "formation_energy_eV_per_atom": -1.063, "structure_is_by_analogy": true}], "energy_above_that_mixture_meV_per_atom": 38}, "structure": {"cell": {"a": 7.924, "c": 11.156}, "sites": [["Rb", "4d", 0, 0.5, 0.25], ["Au", "2a", 0, 0, 0], ["Br", "2b", 0, 0, 0.5], ["Br", "4e", 0, 0, 0.2715], ["Br", "8h", 0.2197, 0.2197, 0]], "relaxed_in": "r²SCAN+rVV10", "before_relaxation": {"source": "a calculated one from the Alexandria database", "space_group": "I4/mmm", "cell": {"a": 8.126, "c": 11.552}, "sites": [["Rb", "4d", 0, 0.5, 0.25], ["Au", "2a", 0, 0, 0], ["Br", "2b", 0, 0, 0.5], ["Br", "4e", 0, 0, 0.2769], ["Br", "8h", 0.2169, 0.2169, 0]]}}, "notes_on_the_results": {"notes": ["The relaxed crystal is itself among the listed phases, one from Alexandria.", "No moments survive from a start with parallel spins.", "The band gap is indirect, from a point near k = (0.56, 0, 0) to the zone-boundary point k = (0.5, 0.5, 0.5). The least direct gap lies at the zone-boundary point k = (0.5, 0.5, 0.5). Here k is in the reciprocal axes of the conventional cell."], "on_the_method": {"known_error": "On compounds with a large volume per atom in our tests, it missed measured formation enthalpies by 0.06 eV per atom and volumes by 1.7% on average. Its competing phases and elements may have used any of our builds. Put on one zero, their energies agreed within 0.13 meV per atom in nine of ten, but about one magnetic run in fifty ended in another state."}}, "run_times": {"relaxation_and_ground_state": ["The learned potential PET-MAD, first guess at the structure, which DFT may not use (10 atoms): 11 s on 4 vCPUs (AMD EPYC).", "r²SCAN+rVV10 single point, 2 runs (10 atoms): 6 s (16 k-points) and 13 s (3×3×3 k-mesh, spin-polarised) on 4 vCPUs (Intel Xeon).", "r²SCAN+rVV10 relaxation (10 atoms, 3×3×3 k-mesh, 7 steps): 21 s on 4 vCPUs (Intel Xeon).", "r²SCAN+rVV10 relaxation (10 atoms, 5×5×5 k-mesh, 4 steps): 6 s on 16 vCPUs (AMD EPYC).", "r²SCAN+rVV10 single point with band energies, 2 runs (10 atoms, 3×3×3 k-mesh): 16 s (bands at 21 k-points) and 18 s (bands at 31 k-points) on 4 vCPUs (Intel Xeon).", "r²SCAN+rVV10+SOC single point with band energies (10 atoms, 16 k-points, bands at 9 k-points): 10 s on 16 vCPUs (Intel Xeon).", "Together these used 9.9 vCPU-minutes."]}}